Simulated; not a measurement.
{"formula": "NaNbO3", "space_group": "Pbcm", "property": "relaxed structure and formation energy", "method": {"name": "r²SCAN", "program": "dft", "known_error": "On oxides and halides in our tests, it missed measured formation enthalpies by 0.07 eV per atom and volumes by 1% on average. Its competing phases and elements may have used any of our builds. Put on one zero, their energies agreed within 0.13 meV per atom in nine of ten, but about one magnetic run in fifty ended in another state."}, "notes": ["The hull is built from a list of measured and predicted phases of these elements, in the same method. Most of those were relaxed by a learned potential and then loosely by DFT, which in a few left the potential's cell as it was.", "In our tests the cohesive energies of 22 transition metals missed by 0.4 eV per atom on average, and a compound carries its elements' errors in proportion.", "A label such as Na1 counts that element's sites, in the structure's order.", "The formation energy is relative to bcc Na, bcc Nb and O₂ molecules.", "The gap in r²SCAN is typically 20 to 30% too narrow, by our tests."], "values": {"formation_energy_eV_per_atom": -2.74, "energy_above_hull_meV_per_atom": 0, "cohesive_energy_eV_per_atom": 5.95, "band_gap_eV": 2.91, "gap_is_direct": true, "least_direct_gap_eV": 2.91, "density_g_per_cm3": 4.59, "volume_Å3_per_atom": 11.86, "magnetic_order": "none", "dimensions_of_bonding": 3, "is_polar": false, "nearest_neighbours_Å": {"Nb–O": 1.88, "Na–O": 2.34}, "neighbours": {"Na1": "9 O (3 at 2.34 to 2.35 and 6 at 2.75 to 2.86 Å) [3 more O at 3.13 to 3.17 Å]", "Na2": "8 O at 2.43 to 2.66 Å [1 more O at 3.10 Å]", "Nb": "6 O at 1.88 to 2.14 Å [NbO₆ octahedron, uneven bonds, angles 84 to 98°]", "O1": "2 Nb at 1.98 Å (156° apart) and 3 Na (1 at 2.34 and 2 at 2.81 Å)", "O2": "2 Nb at 1.98 Å (154° apart) and 2 Na at 2.43 and 2.46 Å", "O3": "2 Nb at 1.88 and 2.13 Å (150° apart) and 3 Na (1 at 2.35, 1 at 2.66 and 1 at 2.86 Å)", "O4": "2 Nb at 1.88 and 2.14 Å (161° apart) and 3 Na (1 at 2.47, 1 at 2.63 and 1 at 2.75 Å)"}, "shortest_distances_of_other_pairs_Å": {"Na–Nb": 3.28, "Na–Na": 3.84, "Nb–Nb": 3.86}, "lowest_mixture_of_other_formulas": [{"formula": "Na2Nb4O11", "space_group": "Cc", "share_of_atoms": 0.68, "formation_energy_eV_per_atom": -2.81, "structure_is_from": "the Materials Project"}, {"formula": "Na3NbO4", "space_group": "C2/m", "share_of_atoms": 0.32, "formation_energy_eV_per_atom": -2.438, "structure_is_from": "the Materials Project"}], "energy_above_that_mixture_meV_per_atom": -50}, "measured": ["Measured at an unlisted temperature: a = 5.501 Å, b = 5.562 Å and c = 15.537 Å (Mishchuk et al., Inorganic Materials, 2004; COD 9014348). The relaxed volume is 0.2% smaller. In the measured cell, the relaxed fractional coordinates put every atom within 0.20 Å of its measured place.", "The measured enthalpy of formation is −2.692 eV per atom, at 298 K, by oxide melt solution calorimetry, taken here to be of the form with space group Pbcm (Sahu et al., Journal of Materials Chemistry C, 2015).", "The measured optical gap is 3.5 eV, at an unstated temperature, by electron energy-loss spectroscopy, on a polycrystal, taken here to be of the form with space group Pbcm (Hu et al., arXiv:2601.04721, 2026).", "A measured enthalpy of formation is usually for about 298 K, and from the elements in their standard states. It includes zero-point motion and the heat that the compound and its elements take up from 0 K, which a calculated formation energy leaves out.", "Measured: band gap 3.4 eV (approximate typical value).", "Measured: band gap 3.48 eV.", "Measured: density 4.55 g/cm³ (orthorhombic).", "Measured: formation enthalpy -1325 kJ/mol, or -2.747 eV/atom (rhombic, 298 K).", "Measured: formation enthalpy -1315.9 kJ/mol (298 K).", "Measured: formation enthalpy -1325 kJ/mol (rhombic, 298 K).", "Measured: smallest direct gap 4.45 eV (295 K, spectroscopic ellipsometry).", "Measured: volume 11.88 Å³/atom (diffraction).", "Measured: volume 11.92 Å³/atom (diffraction)."], "structure": {"cell": {"a": 5.503, "b": 5.579, "c": 15.452}, "sites": [["Na", "4c", 0.2582, 0.25, 0], ["Na", "4d", 0.2598, 0.2034, 0.25], ["Nb", "8e", 0.2438, 0.724, 0.1252], ["O", "4c", 0.6827, 0.25, 0], ["O", "4d", 0.1812, 0.7752, 0.25], ["O", "8e", 0.0411, 0.0449, 0.1079], ["O", "8e", 0.4579, 0.0337, 0.6428]], "relaxed_in": "r²SCAN", "before_relaxation": {"source": "a measured one from the Crystallography Open Database", "space_group": "Pbcm", "cell": {"a": 5.501, "b": 5.562, "c": 15.537}, "sites": [["Na", "4c", 0.229, 0.25, 0], ["Na", "4d", 0.229, 0.217, 0.25], ["Nb", "8e", 0.2531, 0.7344, 0.1251], ["O", "4c", 0.678, 0.25, 0], ["O", "4d", 0.213, 0.778, 0.25], ["O", "8e", 0.035, 0.022, 0.113], ["O", "8e", 0.477, 0.051, 0.651]]}}, "notes_on_the_results": {"notes": ["DFT reaches this structure both by itself and after a learned potential has taken the relaxation's first steps. No distortion of lower symmetry was looked for, except any that an order of spins or orbitals brings, so the crystal may be unstable against one.", "Through its 9 O, Na1 shares faces with 2 Nb, edges with 6 Na and 6 Nb, and corners with 6 Na. Through its 8 O, Na2 shares faces with 2 Nb, edges with 4 Na and 4 Nb, and corners with 6 Na and 2 Nb. Through its 6 O, Nb shares faces with 2 Na, edges with 5 Na, and corners with 1 Na and 6 Nb (Nb–O–Nb 150 to 161°).", "Another structure of this formula, a measured one (COD 9013407) in space group R3c, lies 1 meV per atom below the crystal, which counts as a tie, and has nearly the same volume.", "No moments survive from a start with parallel spins.", "The band gap is direct, at Γ. The valence bands are as high at the zone-boundary point k = (0.5, 0.5, 0), to within 0.01 eV. Here k is in the reciprocal axes of the conventional cell."]}, "run_times": {"relaxation_and_ground_state": ["The learned potential PET-MAD, first guess at the structure, which DFT may not use (40 atoms): 10 s on 4 vCPUs (AMD EPYC).", "r²SCAN single point, 2 runs (40 atoms, 18 k-points, spin-polarised): 20 s each on 4 vCPUs (AMD EPYC).", "r²SCAN single point (40 atoms, 100 k-points): 10 s on 16 vCPUs (AMD EPYC).", "r²SCAN relaxation, 2 runs (40 atoms): 8 s (18 k-points, 5 steps) and 9 s (12 k-points, 8 steps) on 16 vCPUs (AMD EPYC).", "r²SCAN single point with band energies, 3 runs (40 atoms, 18 k-points): from 10 s (bands at 37 k-points) to 25 s (bands at 48 k-points) on 16 vCPUs, summing to 45 s.", "Together these used 23 vCPU-minutes."]}}